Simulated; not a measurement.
{"formula": "ErZn11Al", "space_group": "C2/m", "property": "vacancy", "of": {"defect": "Er vacancy", "charge": 0}, "method": {"name": "r²SCAN supercell, relaxed in a fixed cell", "program": "our DFT code", "known_error": "In 25 pure metals the vacancy's energy was 0.3 eV from the measured one on average and up to 1.1 eV off; no alloy or metallic compound was checked, and of magnetic compounds only two oxides, whose O vacancies were 0.3 and 0.9 eV too high."}, "notes": ["It is in a supercell of 52 atoms that repeats every 10.1 Å.", "Its cell was run without spin, so no moment was looked for.", "The 4f electrons of Er are held in the core, so their moments are left out, and their number can't change beside a vacancy.", "In the compound the chemical potential of Er is at most its element's, and wherever it is lower, the vacancy costs less by as much.", "The remaining notes are on the crystal's structure and ground state.", "Er is calculated as trivalent, with its 4f electrons held in the core, so their moment and levels are left out. Its PAW file is pslibrary's, regenerated with an added f projector that was set by agreement with VASP."], "caution": "Some of these results are doubtful; see the notes after them.", "values": {"formation_energy_with_its_atom_put_in_its_element_eV": 3.56, "the_same_with_no_atom_moved_eV": 3.63, "element_as": "hcp Er (space group P6_3/mmc; taken without spin, though weak 5d moments would lower that metal by about 20 meV per atom in r²SCAN with 4f frozen)", "change_of_net_moment_without_4f_moments_muB": null}, "structure": {"cell": {"a": 5.204, "b": 12.3, "c": 6.672, "beta": 112.66}, "sites": [["Er", "2a", 0, 0, 0], ["Zn", "2d", 0, 0.5, 0.5], ["Zn", "4e", 0.25, 0.25, 0], ["Zn", "8j", 0.1052, 0.3907, 0.2155], ["Zn", "8j", 0.1776, 0.1777, 0.3529], ["Al", "2c", 0, 0, 0.5]], "relaxed_in": "r²SCAN", "starting_structure": "a calculated one from the Alexandria database"}, "ground_state": {"method": "r²SCAN", "program": "our DFT code", "energy_above_hull_meV_per_atom": 7, "magnetic_order_without_4f_moments": "none"}, "notes_on_the_results": {"notes": ["The energy with no atom moved is rough, since it adds the gain by relaxing as found on the relaxation's coarser k-points.", "Relaxing moves the nearest atoms: 18 Zn by between 0.09 Å inwards and 0.03 Å outwards; 2 Al by 0.01 Å outwards.", "The final run's finer k-points raised the vacancy's energy by 0.23 eV, which is included. A learned potential (PET-OMat) gave DFT its first guess, and found no other low minimum by pushing the atoms around this vacancy."]}, "run_times": {"this_property": ["The learned potential PET-OMat, relaxations of a supercell with a vacancy (51 atoms, 1 defect position): 38 s on 16 vCPUs (AMD EPYC).", "Our DFT code, r²SCAN relaxation in a fixed cell, 2 runs (24 k-points, 4 steps): 22 s (51 atoms) and 24 s (52 atoms) on 16 vCPUs (Intel Xeon).", "Our DFT code, r²SCAN single point, 3 runs: from 24 s (51 atoms, 24 k-points) to 3.1 min (51 atoms, 192 k-points) on 16 vCPUs (Intel Xeon), summing to 4.1 min.", "Our DFT code, r²SCAN single point (13 atoms, 96 k-points): 18 s on 4 vCPUs (Intel Xeon).", "Together these used 90 vCPU-minutes.", "Its runs, timed or not, include those on the perfect crystal, but not any shared ones behind its element's energy."]}}